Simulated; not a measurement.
{"formula": "Ta2Co3Ni2", "space_group": "C2/m", "property": "relaxed structure and formation energy", "method": {"name": "r²SCAN", "program": "dft", "known_error": "On magnetic metals in our tests, it missed measured formation enthalpies by 0.08 eV per atom and volumes by 2% on average. Its competing phases and elements may have used any of our builds. Put on one zero, their energies agreed within 0.13 meV per atom in nine of ten, but about one magnetic run in fifty ended in another state."}, "notes": ["A learned potential took the relaxation's first steps, and DFT finished it. No distortion of lower symmetry was looked for, except any that an order of spins or orbitals brings, so the crystal may be unstable against one.", "The values with spin–orbit coupling rest on a further run, with no atom moved and the spins started along c. All the others leave it out.", "The hull is built from a list of measured and predicted phases of these elements, in the same method. Most of those were relaxed by a learned potential and then loosely by DFT, which in a few left the potential's cell as it was.", "In our tests the cohesive energies of 22 transition metals missed by 0.4 eV per atom on average, and a compound carries its elements' errors in proportion.", "The states at the Fermi level are averaged over about 0.1 eV.", "A label such as Co1 counts that element's sites, in the structure's order.", "The formation energy is relative to bcc Ta, ferromagnetic fcc Co (lower in r²SCAN than its usual form) and ferromagnetic fcc Ni.", "Our list of phases has no other structure of this formula, so none was compared.", "r²SCAN puts the magnetic metals Cr, Fe and Co too low in energy beside many of their compounds, so one that has been made can seem unstable, most of all where that element is among its competing phases. In our tests, the formation energies of CoSb, Co₂P, Zr₂Co, HfCo₂, FeGe, FeSi and Cr₃Si lay about 0.1 to 0.2 eV per atom above measured ones, but those of Pt's alloys with Cr or Fe (CrPt₃, FePt, FePt₃ and Fe₃Pt) lay about as far below.", "r²SCAN can give a metal moments that are too large, or that the real one lacks, and can choose the wrong order."], "values": {"formation_energy_eV_per_atom": -0.142, "energy_above_hull_meV_per_atom": 75, "cohesive_energy_eV_per_atom": 5.77, "band_gap_eV": 0.0, "states_at_fermi_level_per_eV_per_atom": 0.62, "unenhanced_sommerfeld_coefficient_mJ_per_K2_per_mol_of_atoms": 1.46, "density_g_per_cm3": 12.49, "volume_Å3_per_atom": 12.46, "magnetic_order": "ferromagnetic", "kind_of_order_is_decided_in_this_method": true, "net_moment_μB_per_formula_unit": 2.91, "formation_energy_with_spin_orbit_eV_per_atom": -0.147, "band_gap_with_spin_orbit_eV": 0.0, "states_at_fermi_level_with_spin_orbit_per_eV_per_atom": 0.62, "dimensions_of_bonding": 3, "is_polar": false, "nearest_neighbours_Å": {"Co–Co": 2.51, "Ta–Co": 2.52, "Ni–Ni": 2.56}, "neighbours": {"Ta": "6 Co at 2.52 to 2.61 Å, 5 Ni (1 at 2.58, 2 at 2.62 and 2 at 2.65 Å) and 1 Ta at 2.88 Å [cuboctahedron]", "Co1": "6 Co (4 at 2.51 and 2 at 2.70 Å), 4 Ta at 2.59 Å and 2 Ni at 2.67 Å [cuboctahedron]", "Co2": "5 Co (2 at 2.51, 2 at 2.67 and 1 at 2.70 Å), 4 Ta (1 at 2.52, 2 at 2.53 and 1 at 2.61 Å) and 3 Ni (2 at 2.60 and 1 at 2.66 Å) [cuboctahedron]", "Ni": "3 Ni (2 at 2.56 and 1 at 2.60 Å), 5 Ta (1 at 2.58, 2 at 2.62 and 2 at 2.65 Å) and 4 Co (2 at 2.60, 1 at 2.66 and 1 at 2.67 Å) [cuboctahedron]"}, "lowest_mixture_of_other_formulas": [{"formula": "TaCo2Ni", "space_group": "Cmcm", "share_of_atoms": 0.714, "formation_energy_eV_per_atom": -0.194, "structure_is_from": "our own calculations"}, {"formula": "TaCo", "space_group": "Pm-3m", "share_of_atoms": 0.143, "formation_energy_eV_per_atom": -0.207, "structure_is_from": "the Materials Project"}, {"formula": "TaNi3", "space_group": "I4/mmm", "share_of_atoms": 0.143, "formation_energy_eV_per_atom": -0.341, "structure_is_from": "the Materials Project"}], "energy_above_that_mixture_meV_per_atom": 75}, "structure": {"cell": {"a": 8.221, "b": 3.582, "c": 6.001, "beta": 99.15}, "sites": [["Ta", "4i", 0.4155, 0, 0.2708], ["Co", "2a", 0, 0, 0], ["Co", "4i", 0.2959, 0, 0.8574], ["Ni", "4i", 0.1422, 0, 0.4318]], "relaxed_in": "r²SCAN", "before_relaxation": {"source": "a calculated one from the Alexandria database", "space_group": "C2/m", "cell": {"a": 8.293, "b": 3.642, "c": 5.904, "beta": 97.64}, "sites": [["Ta", "4i", 0.4208, 0, 0.2668], ["Co", "2a", 0, 0, 0], ["Co", "4i", 0.2891, 0, 0.862], ["Ni", "4i", 0.1426, 0, 0.4242]]}}, "run_times": {"relaxation_and_ground_state": ["The learned potential PET-OMat, first guess at the structure, which DFT may not use (7 atoms): 7 s on 4 vCPUs (Intel Xeon).", "r²SCAN single point, 2 runs (7 atoms): 14 s (576 k-points, light settings) and 16 s (108 k-points, spin-polarised) on 4 vCPUs (Intel Xeon).", "r²SCAN single point, 17 runs (spin-polarised): from 10 s (7 atoms, 576 k-points, light settings) to 71 s (14 atoms, 288 k-points, light settings) on 16 vCPUs, summing to 9.2 min.", "r²SCAN relaxation, 4 runs (spin-polarised): from 15 s (14 atoms, 225 k-points, 6 steps) to 69 s (14 atoms, 252 k-points, 6 steps) on 16 vCPUs, summing to 2.4 min.", "r²SCAN single point with band energies, 2 runs (7 atoms, 1,152 k-points, bands at 355 k-points, spin-polarised): 32 s each on 16 vCPUs.", "r²SCAN single point with density of states (7 atoms, 225 k-points, 1,800-point k-mesh for the density of states, spin-polarised): 32 s on 16 vCPUs (Intel Xeon).", "r²SCAN+SOC single point with density of states (7 atoms, 225 k-points, 1,800-point k-mesh for the density of states): 1.8 min on 16 vCPUs (Intel Xeon).", "Together these used 4.0 vCPU-hours."]}}